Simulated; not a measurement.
{"formula": "CaZnGe2O6", "space_group": "C2/c", "property": "point defect", "of": {"defect": "Li on Zn's site"}, "method": {"name": "HSE06 supercell at one k-point, with the atoms held where r²SCAN left them after a search in PBEsol, and corrected for its size", "program": "VASP 6.6.1, with our DFT code for the band gap and the permittivities, and pydefect 0.10.1 for the correction", "known_error": "Only two deep acceptors' levels were checked, which were 0.06 and 0.13 eV deeper than measured; it binds localised holes less deeply than our study in r²SCAN, by up to 2 eV in the widest gaps."}, "notes": ["Charges from +1 to −1 were calculated, in a supercell of 80 atoms whose images lie 10.2 Å apart. There, at one mean-value k-point, away from Γ, VASP relaxed eight defect structures with PBEsol, and then, with r²SCAN, the best at each charge that the defect held. A relaxation stops, often at its first step in the second functional, once it is predicted to gain under 4 meV more in the first or 8 meV in the second, and that gain is counted. One that runs out of steps may have up to 50 meV left. The size correction (after Kumagai and Oba) uses a static permittivity of 9.9 to 10.4 by axis.", "Only the nearest neighbours are listed, so longer bonds may be left out.", "The remaining notes are on the crystal's structure and ground state.", "The gap in r²SCAN is typically 20 to 30% too narrow, by our tests."], "caution": "Some of these results are doubtful; see the notes after them.", "values": {"host_band_gap_eV": 4.5, "stable_charges": [0, -1], "further_charges_may_be_stable": true, "transition_levels": [{"charges": "0/-1", "above_valence_band_eV": 0.69, "below_conduction_band_eV": 3.82}]}, "structure": {"cell": {"a": 10.173, "b": 8.958, "c": 5.434, "beta": 105.26}, "sites": [["Ca", "4e", 0, 0.1956, 0.25], ["Zn", "4e", 0, 0.5916, 0.25], ["Ge", "8f", 0.2157, 0.0986, 0.7732], ["O", "8f", 0.1085, 0.4076, 0.1343], ["O", "8f", 0.1372, 0.2631, 0.6564], ["O", "8f", 0.1413, 0.0294, 0.0153]], "relaxed_in": "r²SCAN", "starting_structure": "a measured one from the Crystallography Open Database"}, "ground_state": {"method": "r²SCAN", "program": "our DFT code", "energy_above_hull_meV_per_atom": 10, "magnetic_order": "none"}, "notes_on_the_results": {"notes": ["VASP then ran HSE06 on two of the defect's structures and on the perfect cell, with the atoms held. Those are the states that were stable in r²SCAN or might become so, and the hybrid hasn't tested any other charge. The valence-band top is the perfect cell's highest level, moved by r²SCAN's step from its k-point to the true top, and the gap of 4.5 eV is HSE06's by our DFT code.", "As the Fermi level rises through the gap, the defect's charge goes from 0 to −1. (0/−1) lies 0.69 eV above the valence-band top and 3.82 eV below the conduction-band bottom. No positive state was found to be stable in the gap (but no starting structure put a second hole into the first one's distortion).", "Counting from the valence-band top, the study from r²SCAN's energies, in the same gap, has (0/−1) at 0.99 eV. That study's energy at a charge of 0 isn't plain r²SCAN's, whose self-interaction tends to spread a carrier. The trapped hole's energy is taken from its orbital, as calculated in the same structure without that carrier.", "At a charge of −1, it has 6 O at 2.08 to 2.20 Å, where Zn had 6 O at 2.07 to 2.17 Å. At a charge of 0, with one unpaired electron and 90% of the atoms' spin on two O, it has 6 O at 2.00 to 2.19 Å, where Zn had 6 O at 2.07 to 2.17 Å.", "With self-interaction taken out, the study in r²SCAN traps a hole 0.99 eV from the valence-band top, at a charge of 0. Methods can differ by half an eV or more on such a carrier, even on one structure.", "HSE06 often makes so wide a gap too narrow, by a few tenths of an eV or, in the widest, by over 2 eV, so levels may lie further from one edge or both than is given, and one just inside the true gap may be missed."]}, "run_times": {"this_property": ["Our DFT code, r²SCAN single point (20 atoms, 45 k-points): 20 s on 4 vCPUs (Intel Xeon Platinum 8488C).", "Our DFT code, HSE06 single point with band energies (20 atoms, 30 k-points, bands at 1 k-point): 74 s on 16 vCPUs (Intel Xeon).", "Our DFT code, r²SCAN single point with band energies (20 atoms, 90 k-points, bands at 4 k-points): 11 s on 4 vCPUs (AMD EPYC).", "Our DFT code, r²SCAN DFPT Γ-point phonons, permittivity and Born charges with their ground state (20 atoms, 45 k-points, further k-points of its own for the field's response): 44 s on 16 vCPUs (AMD EPYC).", "pydefect, finite-size charge corrections, 15 runs: 1 to 3 s each on 4 vCPUs, summing to 37 s.", "Its runs, timed or not, include those on the perfect crystal, and the semilocal search for the defect's structures."]}}